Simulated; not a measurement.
{"material": "amorphous Zr₀.₇Al₀.₃O₁.₈₅ on monolayer WS₂", "family": "amorphous insulators on monolayer channels", "design": {"channel": "WS2", "host": "Zr", "guest": "Al", "share": 0.3, "nitrogen": 0}, "what": "one periodic stack of amorphous Zr₀.₇Al₀.₃O₁.₈₅ and monolayer WS₂, with two interfaces", "formula": "Al12W12Zr28H8O78S24", "method": "A stack is periodic, with one perfect trigonal prismatic sheet of 12 formula units between the two faces of a film of the insulator. The film was melted and quenched alone by the learned potential PET-MAD, with every mass set to 25 u, and four hydrogens on each face, which extra anions balance (two H₂O in an oxide). Restraints kept it within 21 Å, the anions apart, and each hydrogen on an anion near its face. That potential, with D3's dispersion, laid the sheet on the film and set the stack's height. Then r²SCAN+rVV10 relaxed its atoms for up to about eight steps at Γ, and r²SCAN at one other k-point lined up the sheet and the film's middle by the potentials at their atoms. The insulator's edges are medians over 6 cells of the glass alone, which PET-MAD quenched and r²SCAN relaxed. They are from PBE0 with 1/ε∞ of exact exchange, in one snapshot of PET-MAD's zero-point and 300 K vibrations. The sheet is cut from the 2H crystal, as r²SCAN+rVV10 relaxes that. Its edges are the free sheet's in HSE06, each moved as spin–orbit coupling moves r²SCAN's. The code is our DFT code, but for the crystal, the spin–orbit shifts and the glass's ε∞, which are VASP's.", "check_against_measurements": {"summary": "This method failed its check, against 20 barriers for holes by photoemission on MoS₂ and WS₂ of one or more layers. A change of insulator was 1.31 eV off (root mean square), where 0.5 was allowed and predicting no change gives 1.28. The values were 1.0 eV off, and the worst, one each of TiO₂ and ZnO, 2.5 eV. Three changes of channel on silica were 0.95 eV off, against 0.57. Six conduction edges by internal photoemission were from 0.4 eV too low to 1.4 eV too high. These figures are from before hydrogen was tethered to the anions in the melt. The channel's gap, which the barrier for electrons subtracts, is unchecked, as are the density, the permittivity and the bonds.", "properties": {}}, "caveats": ["The barriers rest on the dipoles of the film's faces, which the potential and the assumed amount of hydrogen set, and the standard errors leave that out. The potential feels no long-range field, and nothing keeps a film unpolarised. So a stack's barriers are for the film's middle, between faces whose own can differ by 2 eV. An insulator that is grown on a sheet may meet it quite differently, and its screening of the sheet's gap isn't included.", "A stack has a gap if r²SCAN gives it over 0.3 eV at its one k-point. The others are averaged in, and the mean is unsound if they are the majority.", "By our own rule, a cell is partly crystallised if its cations' strongest Bragg peak is over half a perfect crystal's. Glassy ones have 0.15 to 0.4 of it, and some lie between.", "The hybrid's gaps of these glasses can miss those of real films by about 2 eV either way. Silica's is 9.9 eV against a measured 8.9 (Afanas'ev and Stesmans, 2000).", "The quick quench leaves defects in some films, such as molecules of water, or silicon with under four anions."], "against_photoemission": "This very pair wasn't compared. In the check's ZrO₂ on monolayer WS₂, the barrier for holes is 0.57 eV below one group's measured value. This design may miss by another amount.", "this_stack": {"electron_barrier_ev": 1.354, "hole_barrier_ev": 2.585, "r2scan_gap_at_one_k_point_ev": 2.447}, "mean_of_all_stacks": {"electron_barrier_ev": 1.855, "hole_barrier_ev": 2.085, "percent_with_a_gap": 100.0}, "partly_crystallised": false, "strongest_bragg_peak_of_the_cations": 0.208, "closest_pair_across_without_hydrogen": {"atoms": "S–O", "angstrom": 2.95}, "hydrogens_on_no_anion": 0, "oxygens_with_two_or_more_hydrogens": 0, "quench_ps": 13.8, "structure_from_learned_potential": {"lattice_angstrom": [[10.97, 0.0, 0.0], [-5.485, 9.5, 0.0], [0.0, 0.0, 24.112]], "sites_fractional": [["W", 0.164, 0.6764, 0.0617], ["S", 0.8318, 0.3437, 0.9967], ["S", 0.8298, 0.3433, 0.1263], ["W", 0.3295, 0.0094, 0.0613], ["S", 0.9983, 0.6772, 0.9969], ["S", 0.9977, 0.6764, 0.1265], ["W", 0.163, 0.1761, 0.0618], ["S", 0.8313, 0.8444, 0.9972], ["S", 0.8302, 0.8431, 0.127], ["W", 0.3306, 0.51, 0.0613], ["S", 0.9954, 0.1756, 0.9979], ["S", 0.9973, 0.177, 0.1271], ["W", 0.4969, 0.8432, 0.0615], ["S", 0.1629, 0.5085, 0.9972], ["S", 0.1644, 0.5098, 0.1266], ["W", 0.4977, 0.3455, 0.0605], ["S", 0.1623, 0.0095, 0.9972], ["S", 0.1653, 0.0109, 0.1267], ["W", 0.6639, 0.6772, 0.0616], ["S", 0.3293, 0.3428, 0.9966], ["S", 0.3311, 0.3438, 0.1255], ["W", 0.83, 0.0099, 0.0624], ["S", 0.4967, 0.6767, 0.9966], ["S", 0.4966, 0.6765, 0.1262], ["W", 0.6651, 0.1771, 0.061], ["S", 0.3301, 0.8432, 0.997], ["S", 0.3307, 0.8441, 0.1264], ["W", 0.8307, 0.5104, 0.0614], ["S", 0.4973, 0.1768, 0.9967], ["S", 0.4978, 0.1795, 0.1238], ["W", 0.997, 0.843, 0.0622], ["S", 0.6647, 0.5114, 0.9962], ["S", 0.6636, 0.5102, 0.1258], ["W", 0.9967, 0.3425, 0.0621], ["S", 0.6643, 0.0096, 0.9969], ["S", 0.6622, 0.0106, 0.1266], ["O", 0.3092, 0.2617, 0.3348], ["O", 0.0947, 0.8283, 0.7417], ["O", 0.7983, 0.1141, 0.6538], ["Al", 0.1042, 0.3114, 0.8398], ["Zr", 0.6148, 0.9156, 0.6713], ["Zr", 0.8477, 0.3877, 0.5091], ["Zr", 0.4535, 0.4661, 0.5074], ["O", 0.8455, 0.105, 0.2761], ["O", 0.7559, 0.9357, 0.3747], ["Zr", 0.1409, 0.0316, 0.6965], ["O", 0.0898, 0.5606, 0.5045], ["O", 0.0738, 0.3783, 0.6018], ["O", 0.3411, 0.1709, 0.6685], ["Zr", 0.3668, 0.8932, 0.2874], ["O", 0.1142, 0.1644, 0.4746], ["Zr", 0.8841, 0.0862, 0.4379], ["O", 0.3224, 0.8562, 0.7949], ["O", 0.3346, 0.776, 0.5338], ["O", 0.1638, 0.1785, 0.2337], ["O", 0.5543, 0.5726, 0.3525], ["Al", 0.7877, 0.7628, 0.7073], ["O", 0.2598, 0.8088, 0.3628], ["Zr", 0.1617, 0.6469, 0.8297], ["Zr", 0.2404, 0.783, 0.7064], ["O", 0.947, 0.1976, 0.8009], ["O", 0.1892, 0.5561, 0.4057], ["O", 0.8948, 0.9068, 0.4585], ["Al", 0.479, 0.3922, 0.3657], ["O", 0.5832, 0.3147, 0.367], ["O", 0.3778, 0.363, 0.4292], ["Zr", 0.9194, 0.1208, 0.7246], ["O", 0.6366, 0.5721, 0.5617], ["O", 0.9345, 0.5566, 0.7913], ["Zr", 0.1453, 0.5893, 0.3253], ["O", 0.7315, 0.3246, 0.7077], ["O", 0.6928, 0.2182, 0.8172], ["Zr", 0.2558, 0.7608, 0.45], ["O", 0.1995, 0.702, 0.6257], ["O", 0.3156, 0.1021, 0.8851], ["Zr", 0.5495, 0.0263, 0.7904], ["Al", 0.8954, 0.6122, 0.4291], ["Zr", 0.1282, 0.2343, 0.5586], ["O", 0.0428, 0.4349, 0.8478], ["O", 0.4963, 0.3595, 0.2404], ["Al", 0.4759, 0.1391, 0.5049], ["Zr", 0.5411, 0.8099, 0.5093], ["Zr", 0.8594, 0.3311, 0.6442], ["O", 0.3417, 0.5696, 0.656], ["O", 0.5829, 0.6666, 0.4672], ["O", 0.6214, 0.741, 0.6843], ["O", 0.7007, 0.0005, 0.7483], ["O", 0.9379, 0.0781, 0.5666], ["Al", 0.3979, 0.2264, 0.5952], ["O", 0.7759, 0.2312, 0.5686], ["Zr", 0.8441, 0.6456, 0.5758], ["Zr", 0.2523, 0.8942, 0.5763], ["O", 0.6453, 0.2313, 0.4725], ["Al", 0.7754, 0.0695, 0.5662], ["O", 0.8075, 0.7282, 0.7745], ["O", 0.4433, 0.0822, 0.5768], ["O", 0.2776, 0.6938, 0.2654], ["O", 0.203, 0.9148, 0.6527], ["O", 0.1966, 0.6025, 0.7467], ["Zr", 0.3327, 0.1824, 0.2616], ["Zr", 0.6893, 0.7341, 0.3948], ["O", 0.7212, 0.0064, 0.4947], ["O", 0.7853, 0.6538, 0.6537], ["O", 0.4415, 0.072, 0.2342], ["O", 0.4558, 0.8214, 0.4389], ["Zr", 0.0397, 0.1809, 0.2933], ["O", 0.6161, 0.9162, 0.5877], ["O", 0.1501, 0.0759, 0.7765], ["O", 0.5541, 0.9541, 0.3077], ["Al", 0.7227, 0.0449, 0.33], ["O", 0.2421, 0.3959, 0.7925], ["O", 0.1679, 0.0291, 0.4032], ["Zr", 0.2426, 0.9893, 0.8181], ["Al", 0.1173, 0.4427, 0.4626], ["O", 0.5356, 0.9454, 0.8662], ["O", 0.0405, 0.8131, 0.5496], ["O", 0.5615, 0.3633, 0.632], ["Al", 0.9552, 0.7245, 0.7914], ["Zr", 0.5231, 0.5437, 0.6358], ["O", 0.8185, 0.5628, 0.4954], ["O", 0.0658, 0.7677, 0.4359], ["O", 0.8659, 0.4417, 0.4176], ["O", 0.2996, 0.6838, 0.8874], ["O", 0.2309, 0.9742, 0.2934], ["O", 0.7655, 0.1709, 0.3818], ["O", 0.3456, 0.3677, 0.5903], ["O", 0.4498, 0.6299, 0.5609], ["Zr", 0.0783, 0.8525, 0.351], ["Zr", 0.2271, 0.4246, 0.7159], ["Zr", 0.8742, 0.3541, 0.7868], ["O", 0.4515, 0.4387, 0.7129], ["Al", 0.7031, 0.2844, 0.4011], ["Al", 0.2142, 0.2117, 0.4044], ["O", 0.2036, 0.0915, 0.5661], ["O", 0.9181, 0.9426, 0.6937], ["O", 0.1187, 0.213, 0.687], ["Zr", 0.5163, 0.2966, 0.7111], ["O", 0.4329, 0.1245, 0.7692], ["O", 0.4578, 0.2853, 0.5213], ["O", 0.8811, 0.4883, 0.5904], ["O", 0.0124, 0.6526, 0.3182], ["O", 0.2408, 0.4318, 0.5069], ["O", 0.45, 0.9187, 0.6992], ["O", 0.9561, 0.2881, 0.4764], ["O", 0.102, 0.4011, 0.281], ["O", 0.8456, 0.699, 0.3812], ["O", 0.9834, 0.3439, 0.7128], ["O", 0.0574, 0.2086, 0.3776], ["Zr", 0.09, 0.9635, 0.4843], ["O", 0.0827, 0.7886, 0.8473], ["O", 0.9808, 0.9551, 0.3104], ["Zr", 0.2419, 0.572, 0.5809], ["O", 0.3078, 0.9754, 0.4854], ["O", 0.1399, 0.2416, 0.8964], ["H", 0.9053, 0.9004, 0.2849], ["H", 0.5376, 0.124, 0.222], ["H", 0.577, 0.4421, 0.2264], ["H", 0.1428, 0.4335, 0.2446], ["H", 0.3898, 0.7719, 0.8861], ["H", 0.6104, 0.9949, 0.8927], ["H", 0.3888, 0.1294, 0.9124], ["H", 0.2088, 0.212, 0.8933]]}, "structure_after_r2scan": {"lattice_angstrom": [[10.97, 0.0, 0.0], [-5.485, 9.5, 0.0], [0.0, 0.0, 24.112]], "sites_fractional": [["W", 0.1522, 0.7038, 0.0619], ["S", 0.8196, 0.3708, 0.9971], ["S", 0.8186, 0.3712, 0.1277], ["W", 0.3181, 0.0368, 0.0614], ["S", 0.9856, 0.7037, 0.9967], ["S", 0.9858, 0.7042, 0.1271], ["W", 0.1525, 0.2045, 0.062], ["S", 0.8192, 0.872, 0.997], ["S", 0.8196, 0.8707, 0.1274], ["W", 0.319, 0.5381, 0.0616], ["S", 0.9851, 0.2042, 0.9975], ["S", 0.9867, 0.2042, 0.1279], ["W", 0.4853, 0.8708, 0.062], ["S", 0.1504, 0.5357, 0.9972], ["S", 0.1529, 0.5377, 0.1274], ["W", 0.4859, 0.3735, 0.0613], ["S", 0.1512, 0.0375, 0.9967], ["S", 0.1522, 0.0363, 0.1264], ["W", 0.6526, 0.705, 0.062], ["S", 0.3183, 0.3714, 0.9965], ["S", 0.3196, 0.3723, 0.1266], ["W", 0.8195, 0.0379, 0.0628], ["S", 0.4861, 0.7048, 0.9967], ["S", 0.4855, 0.7043, 0.1271], ["W", 0.653, 0.2049, 0.0622], ["S", 0.3187, 0.8703, 0.9965], ["S", 0.3183, 0.8706, 0.1269], ["W", 0.819, 0.5375, 0.062], ["S", 0.487, 0.2054, 0.9972], ["S", 0.4842, 0.2067, 0.1256], ["W", 0.9855, 0.8705, 0.0618], ["S", 0.6535, 0.5393, 0.9965], ["S", 0.6523, 0.5382, 0.127], ["W", 0.9853, 0.3703, 0.0628], ["S", 0.6533, 0.0381, 0.9974], ["S", 0.6518, 0.0375, 0.1275], ["O", 0.3044, 0.2505, 0.3356], ["O", 0.0897, 0.8198, 0.7421], ["O", 0.7907, 0.1008, 0.6511], ["Al", 0.105, 0.2971, 0.8334], ["Zr", 0.6126, 0.8958, 0.6695], ["Zr", 0.8488, 0.3803, 0.5072], ["Zr", 0.4569, 0.4588, 0.5078], ["O", 0.8613, 0.1096, 0.2785], ["O", 0.7697, 0.9303, 0.3724], ["Zr", 0.1419, 0.0288, 0.6953], ["O", 0.0974, 0.5535, 0.5042], ["O", 0.0794, 0.3752, 0.6054], ["O", 0.3388, 0.1743, 0.669], ["Zr", 0.3793, 0.8941, 0.2868], ["O", 0.1165, 0.1552, 0.4758], ["Zr", 0.8891, 0.0795, 0.4387], ["O", 0.3142, 0.8391, 0.7941], ["O", 0.338, 0.7706, 0.5324], ["O", 0.1827, 0.1867, 0.2332], ["O", 0.5588, 0.5665, 0.3537], ["Al", 0.797, 0.7518, 0.7059], ["O", 0.2688, 0.8061, 0.362], ["Zr", 0.155, 0.6364, 0.83], ["Zr", 0.237, 0.7779, 0.7067], ["O", 0.9408, 0.1839, 0.7984], ["O", 0.1918, 0.55, 0.4053], ["O", 0.8988, 0.8991, 0.4591], ["Al", 0.4795, 0.384, 0.3628], ["O", 0.5824, 0.304, 0.3666], ["O", 0.382, 0.3581, 0.4286], ["Zr", 0.9119, 0.1061, 0.7222], ["O", 0.6423, 0.5688, 0.5663], ["O", 0.9236, 0.5424, 0.7947], ["Zr", 0.1558, 0.5883, 0.3239], ["O", 0.728, 0.3083, 0.7081], ["O", 0.6847, 0.1978, 0.8151], ["Zr", 0.2604, 0.7534, 0.449], ["O", 0.2092, 0.6985, 0.6255], ["O", 0.3203, 0.0892, 0.8832], ["Zr", 0.5431, 0.0043, 0.7883], ["Al", 0.8992, 0.6063, 0.4274], ["Zr", 0.1295, 0.2251, 0.5611], ["O", 0.0453, 0.422, 0.8436], ["O", 0.5112, 0.3727, 0.2586], ["Al", 0.4783, 0.1321, 0.5049], ["Zr", 0.544, 0.8008, 0.5088], ["Zr", 0.8491, 0.3196, 0.6421], ["O", 0.3444, 0.5527, 0.6567], ["O", 0.5911, 0.6577, 0.4688], ["O", 0.6352, 0.7285, 0.677], ["O", 0.6976, 0.9825, 0.7458], ["O", 0.9377, 0.0725, 0.5661], ["Al", 0.3991, 0.217, 0.5956], ["O", 0.7744, 0.2223, 0.5664], ["Zr", 0.8503, 0.6398, 0.5759], ["Zr", 0.2559, 0.8869, 0.5764], ["O", 0.6465, 0.2241, 0.4719], ["Al", 0.7735, 0.0607, 0.5664], ["O", 0.8076, 0.7259, 0.7749], ["O", 0.4452, 0.0749, 0.577], ["O", 0.2874, 0.6959, 0.2642], ["O", 0.2125, 0.9141, 0.6534], ["O", 0.1768, 0.5899, 0.7435], ["Zr", 0.3451, 0.1819, 0.2623], ["Zr", 0.6928, 0.7271, 0.3957], ["O", 0.7233, 0.9978, 0.4941], ["O", 0.8295, 0.6578, 0.6556], ["O", 0.46, 0.0785, 0.2353], ["O", 0.4593, 0.8065, 0.4374], ["Zr", 0.0559, 0.1804, 0.294], ["O", 0.6134, 0.9068, 0.5863], ["O", 0.1504, 0.0711, 0.7752], ["O", 0.5648, 0.9477, 0.3075], ["Al", 0.7333, 0.0417, 0.3301], ["O", 0.2314, 0.3766, 0.7804], ["O", 0.1732, 0.0225, 0.404], ["Zr", 0.2379, 0.9789, 0.8172], ["Al", 0.1216, 0.4341, 0.4617], ["O", 0.5336, 0.9196, 0.8625], ["O", 0.0483, 0.8051, 0.5484], ["O", 0.566, 0.3466, 0.6304], ["Al", 0.9494, 0.713, 0.7924], ["Zr", 0.5215, 0.5224, 0.6389], ["O", 0.8224, 0.5572, 0.4939], ["O", 0.0706, 0.7597, 0.4345], ["O", 0.8658, 0.4337, 0.4166], ["O", 0.2943, 0.6716, 0.8862], ["O", 0.2436, 0.9766, 0.294], ["O", 0.7671, 0.1606, 0.3839], ["O", 0.3499, 0.3599, 0.5902], ["O", 0.4476, 0.6204, 0.5587], ["Zr", 0.086, 0.8488, 0.3496], ["Zr", 0.1937, 0.4171, 0.7085], ["Zr", 0.8672, 0.3399, 0.7876], ["O", 0.5118, 0.4527, 0.7176], ["Al", 0.7032, 0.2749, 0.4006], ["Al", 0.2174, 0.2049, 0.4058], ["O", 0.2053, 0.0833, 0.5674], ["O", 0.9178, 0.9342, 0.6928], ["O", 0.1064, 0.2006, 0.6808], ["Zr", 0.5234, 0.2829, 0.7115], ["O", 0.4249, 0.1017, 0.7669], ["O", 0.4597, 0.2777, 0.5213], ["O", 0.8845, 0.4783, 0.5879], ["O", 0.0204, 0.6489, 0.3183], ["O", 0.2403, 0.4189, 0.5076], ["O", 0.4504, 0.899, 0.7005], ["O", 0.9592, 0.2818, 0.4765], ["O", 0.1203, 0.4011, 0.2819], ["O", 0.8514, 0.6964, 0.3799], ["O", 0.9689, 0.3302, 0.7116], ["O", 0.0613, 0.2039, 0.3794], ["Zr", 0.0944, 0.9555, 0.484], ["O", 0.0791, 0.7788, 0.8473], ["O", 0.9958, 0.954, 0.3073], ["Zr", 0.2442, 0.5664, 0.5785], ["O", 0.3123, 0.9691, 0.4853], ["O", 0.1418, 0.2293, 0.8902], ["H", 0.8943, 0.9084, 0.3094], ["H", 0.5549, 0.1259, 0.2214], ["H", 0.6116, 0.4328, 0.2589], ["H", 0.1711, 0.433, 0.2472], ["H", 0.3878, 0.7567, 0.8842], ["H", 0.6119, 0.9649, 0.8878], ["H", 0.3926, 0.1344, 0.9107], ["H", 0.213, 0.2025, 0.8895]]}, "definitions": "The barrier for holes is the channel's valence edge less the insulator's, and that for electrons is the insulator's conduction edge less the channel's. By our own rule, the glass's valence edge passes over one filled level for every 20 anions, which in oxides usually puts it 0.2 to 0.7 eV under the highest, and with nitrogen can put it further. Its conduction edge passes over up to as many empty levels that are spread over fewer than ten atoms.", "run_times": ["r²SCAN and HSE06 on the channel in our DFT code, 2 runs (3 to 12 atoms): 22 to 28 s each on 16 vCPUs (AMD EPYC, Intel Xeon).", "melt, quench and vibrations of the glass with PET-MAD, 6 runs (114 atoms): 1,701 to 1,749 s each on 4 vCPUs (AMD EPYC).", "r²SCAN relaxation of the glass in our DFT code, 6 runs (114 atoms): 88 to 669 s each on 16 vCPUs (AMD EPYC).", "levels of the glass in our DFT code, once with HSE06 and twice with dielectric-dependent PBE0, 6 runs (114 atoms): 209 to 320 s each on 16 vCPUs (AMD EPYC).", "melt and quench of the film with PET-MAD, 16 runs (126 atoms): 695 to 2,047 s each on 4 vCPUs (AMD EPYC, Intel Xeon).", "relaxation of the sheet on the film with PET-MAD and D3, 16 runs (162 atoms): 401 to 667 s each on 4 vCPUs (AMD EPYC).", "r²SCAN+rVV10 relaxation of the stack in our DFT code, 16 runs (162 atoms): 51 to 120 s each on 16 vCPUs (AMD EPYC, Intel Xeon)."]}